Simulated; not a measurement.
{"formula": "AgInZrSe3", "space_group": "P2_1/m", "property": "refractive index and optical absorption", "method": {"name": "r²SCAN+rVV10 by independent particles, moved to HSE06's gap, without excitons, local fields, phonons or spin–orbit coupling", "program": "dft", "known_error": "In our tests on 54 crystals with direct gaps over 1.2 eV, it missed the refractive index measured below the gap by 3% on average, while Abbe numbers were about a quarter too high, and absorption near the edge was often only half the measured."}, "notes": ["The onsets share the error of HSE06's gap. In our tests on nine compounds of Cu with an early transition metal, HSE06 was usually too wide, by 0.3 eV on average, and in two such oxides of Ag it was within 0.25.", "Coordinates of k are in the reciprocal axes of the conventional cell.", "The remaining notes are on the crystal's structure and ground state.", "r²SCAN+rVV10 puts Cu's and Ag's filled d levels too high, so such a compound's gap is typically 0.6 to 1.1 eV too narrow, and can close."], "values": {"refractive_index_at_long_wavelengths": 3.37, "electronic_permittivity": 11.3, "refractive_index_at_589_nm": 4.37, "refractive_index_at_589_nm_by_polarisation": {"perpendicular to the bc plane": 3.66, "along b": 4.19, "along c": 5.13}, "birefringence_at_long_wavelengths": 0.334, "birefringence_at_589_nm": 1.473, "abbe_number": null, "onset_of_direct_absorption_at_1_per_μm_eV": 1.11, "onset_above_band_gap_eV": 0.32, "onset_of_direct_absorption_at_10_per_μm_eV": 2.06, "direct_absorption_at_589_nm_per_μm": 13, "efficiency_of_an_ideal_solar_cell_0.5_μm_thick_by_direct_absorption_percent": 20.7}, "structure": {"cell": {"a": 8.455, "b": 3.914, "c": 9.427, "beta": 107}, "sites": [["Ag", "2e", 0.0712, 0.25, 0.1065], ["In", "2e", 0.2279, 0.25, 0.7668], ["Zr", "2e", 0.6863, 0.25, 0.6592], ["Se", "2e", 0.1137, 0.25, 0.3895], ["Se", "2e", 0.5451, 0.25, 0.3543], ["Se", "2e", 0.7366, 0.25, 0.9509]], "relaxed_in": "r²SCAN+rVV10", "starting_structure": "a calculated one from the Alexandria database"}, "ground_state": {"method": "r²SCAN+rVV10", "program": "dft", "energy_above_hull_meV_per_atom": 110, "magnetic_order": "none"}, "notes_on_the_results": {"notes": ["Every transition is moved up by 0.34 eV, which makes the least direct gap 0.85 eV, as in HSE06. The band gap in HSE06 is 0.79 eV, and without phonons nothing is absorbed between the two.", "The transition across r²SCAN+rVV10's least direct gap, at the zone-boundary point k = (0.5, 0, −0.5), is forbidden or nearly so: its Kane energy 2|p|²/m is under 0.01 eV. The first transition at that point whose mean Kane energy is 1 eV or more lies 1.44 eV higher.", "Some polarisation reaches 1 per μm at 1.06 eV, and at 1.27 eV all of them do, a spread of 0.21 eV. The first polarisation lies at 46° from a and the last at 14° from c, 75° apart.", "Up to 8 eV, the mean ε₂, smoothed by 0.1 eV, has peaks of 13 at 3.0 eV and 11 at 5.1 eV.", "Light of 589 nm lies above the direct gap, so the index there is the real part of a complex one, which we haven't tested and which can change fast with the wavelength. The mean index doesn't rise from 656 nm to 486, where it is 3.96 and 3.89, so it has no Abbe number.", "Sunlight (AM1.5G) offers 55.2 mA/cm² above the band gap of 0.79 eV, of which a film 500 nm thick on a mirror, with no reflection at its front, absorbs 44.9 by direct transitions. With only the radiative loss of a perfect absorber with that gap, a film's efficiency would be 20.7%."]}, "run_times": {"this_property": ["HSE06 single point with band energies (12 atoms, 48 k-points, bands at 6 k-points): 41 s on 16 vCPUs (AMD EPYC).", "HSE06 single point (12 atoms, 48 k-points): 34 s on 16 vCPUs (AMD EPYC).", "r²SCAN+rVV10 single point with independent-particle optics (12 atoms, 120 k-points, 60-point k-mesh for the optics, 157 bands, k·p interpolation between the k-points): 33 s on 16 vCPUs (AMD EPYC).", "r²SCAN+rVV10 single point with independent-particle optics (12 atoms, 120 k-points, 1 k-point for the optics, 29 empty bands): 23 s on 16 vCPUs (AMD EPYC).", "Together these used 35 vCPU-minutes."]}}